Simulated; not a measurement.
{"property": "adsorption energy", "adsorbate": "HBr", "adsorbate_name": "hydrogen bromide", "adsorbate_formula": "HBr", "surface": "TiN(111), with a full layer of NH in the places of the next N", "series": ["Adsorption of the hydrides of Ge, As, Se and Br on TiN(111), with a full layer of NH in the places of the next N, changing the element", "Adsorption of the hydrogen halides on TiN(111), with a full layer of NH in the places of the next N, changing the halogen", "Adsorption of HBr on NHx-ended nitrides, changing the nitride", "Adsorption of HBr on TiN(111), changing how the surface is ended"], "definition": "The energy of the slab with one adsorbate, less those of the relaxed clean slab and the free adsorbate, so that a negative one means binding. It has no zero-point, thermal or spin–orbit term.", "method": "Plane-wave PAW DFT, with a dipole correction and Gaussian smearing of 0.2 eV, extrapolated to none. r²SCAN+rVV10 relaxed the slabs at a cutoff of 570 eV with a shifted 2×2 mesh, and their energies are single points with a shifted 3×3 mesh. rev-vdW-DF2 and vdW-DF2 each relaxed the lowest structure and its references again, with no search of its own (so a looser form may be lower in it) and with the slab scaled to its own lattice, at 510 eV (570 for vdW-DF2). The free adsorbate is in a box, at Γ with 0.01 eV of smearing. The DFT code's cutoffs are the middle of a smooth edge, and its single points have its search for lower electronic states. The slab's runs have no spin.", "slab": "The slab was cut from the bulk crystal, with 7 atomic layers, of which 4 are Ti. The lowest 3 are held at the bulk's places. A held layer of O covers its back. Its cell has 48 Ti, 48 N, 12 H and 12 O, and one adsorbate on one side, which is 1.08 per nm².", "search": "The learned potential PET-MAD with D3 and another learned potential proposed poses from 208 starts and 24 further moves. DFT took a few steps in 17 trials, and went on to relax 10. The search was for the whole molecule, and didn't look for its reactions, whose products may lie much lower. Whichever whole structure was lowest was relaxed further, with a tolerance of 0.005 eV/Å, and 2 that then reacted were dropped, with any similar ones. Starts were put in contact, so a barrier may lie between the gas and a structure here.", "known_errors": "This sort of face wasn't checked against measurements. On others r²SCAN+rVV10 mostly bound small adsorbates too strongly, with mean errors of 23% for atoms, radicals and CO on bare metals, 31% for other molecules there and 41% on bare conducting compounds. Against the RPA on its own structures, on Cu, Ru, Mo and TiN, r²SCAN+rVV10 bound molecules more strongly by 0.42 eV on average (44%, in 38 cases), and atoms and radicals by 0.45 eV (12%, in 17). rev-vdW-DF2 did so by 21% and 13%. In 70 random cases, two searches that were at least as thorough as this one differed by over 0.05 eV in five (by up to 1.2 eV, or about 50%), and in a sixth only one of them found a minimum with the molecule whole. So a lower structure is missed in a few per cent or more. In 25 cases, 1.3 to 2 times the area moved the energy by 0.02 eV on average (1%), and 0.19 at most. On ten metallic faces two more held layers moved CO's and O's energies by 0.06 eV on average (2%), and by 0.13 at most.", "notes": ["The full, ordered layer is an idealised ending."], "adsorption_energy_eV": {"r²SCAN+rVV10": -0.2, "rev-vdW-DF2": -0.18, "vdW-DF2": -0.2}, "agreement": "The 3 functionals agree on the sign. They span 0.02 eV, or 10% of r²SCAN+rVV10's value.", "lower_product_from_another_start": {"about": "So in r²SCAN+rVV10 the whole adsorbate is at best metastable. The barrier to this wasn't calculated and may be high, and other products may lie lower.", "binding": "It is split into Br (with no bond to the surface) and H (bonded to the surface's N). Within the adsorbate 1 Br–H bond opened.", "energy_from_the_same_zero_eV": {"r²SCAN+rVV10": -1.0, "rev-vdW-DF2": -0.89, "vdW-DF2": -0.68}}, "in_r²SCAN+rVV10": {"geometry": {"about": "A bond here is a distance within 0.4 Å of the sum of two covalent radii, or 0.3 Å with H.", "binding": "No atom of it is within bonding distance of the surface, and it has no ordinary hydrogen bond.", "pair_that_comes_nearest_to_a_bond_ang": {"adsorbate Br to surface H": 2.77}, "height_of_its_lowest_Br_over_the_outermost_N_ang": 3.12, "its_most_changed_bonds_free_and_adsorbed_ang": {"Br–H": [[1.418, 1.423]]}, "largest_move_in_the_slab_but_for_H_ang": {"Ti": 0.01}, "shortest_distance_to_its_periodic_images_ang": 10.35}, "parts_of_the_energy_eV": {"straining_the_slab": 0.01, "straining_the_adsorbate": 0.0, "joining_the_two_in_those_shapes": -0.21}, "rVV10's_term_within_the_whole_eV": -0.13, "bader_charges_e": {"net_on_the_adsorbate's_atoms": 0.0}, "dipole_of_the_free_adsorbate_debye": 0.83, "work_function_clean_and_covered_eV": [2.49, 2.22], "vibrations": {"about": "Harmonic and unscaled. The slab is fixed. Modes against the surface are rough, and those under 100 cm⁻¹ aren't listed.", "free_per_cm": [2640], "adsorbed_per_cm": [2585, 170, 168], "change_of_zero_point_energy_on_adsorption_eV": 0.02}, "structure": {"about": "In Å, from the slab's nearest atom, with z along the outward normal.", "cell_ang": [[10.347, 0.0, 0.0], [-5.174, 8.961, 0.0], [0.0, 0.0, 27.0]], "adsorbate": ["Br -0.91 1.54 2.11", "H -0.90 1.54 3.53"], "nearest_atoms_of_the_slab": ["H 0.00 0.00 0.00", "H -2.71 1.56 0.00", "H 0.00 3.11 0.00", "N -2.62 1.57 -1.01", "N -0.03 0.07 -1.01", "N -0.03 3.06 -1.01", "H -2.62 -1.42 0.01", "H 2.54 1.56 0.01", "H -2.62 4.54 0.01", "Ti -1.76 0.08 -2.07"]}}, "as_the_other_functionals_relaxed_it": {"rev-vdW-DF2": {"lattice_longer_by_percent": 0.1, "distance_from_its_Br_to_H_ang": 2.79}, "vdW-DF2": {"lattice_longer_by_percent": 2.5, "distance_from_its_Br_to_H_ang": 2.89}}, "orbital_levels_from_the_vacuum_eV": {"about": "An empty level within 1.2 eV of the vacuum is left out.", "r²SCAN+rVV10": {"free_adsorbate": {"highest_filled": -7.74}}}, "runs_below": "They are those on the slab with its adsorbate, and any that ran out of memory. The references' had like inputs, and are left out with their warnings. The first steps were stopped after six on purpose, which the DFT code can call a failure.", "run_times": ["relaxations with a learned potential, and not DFT (122 atoms): 12 s on one shared H100.", "search for poses with the learned potential PET-MAD-S 1.6.0 and D3 (122 atoms): 784 s on 16 vCPUs (AMD EPYC).", "r²SCAN+rVV10 first steps from several poses in the DFT code, 5 runs (122 atoms): 445 to 741 s each on 8 vCPUs (AMD EPYC, Intel Xeon).", "r²SCAN+rVV10 relaxation, 9 runs (122 atoms): 113 to 575 s each on 8 vCPUs (AMD EPYC, Intel Xeon).", "r²SCAN+rVV10 forces at displaced structures, for vibrations, in the DFT code, 3 runs (122 atoms): 702 to 864 s each on 8 vCPUs (AMD EPYC, Intel Xeon).", "r²SCAN+rVV10 single point, 7 runs (122 atoms): 393 to 717 s each on 8 vCPUs (AMD EPYC, Intel Xeon).", "rev-vdW-DF2 relaxation, 2 runs (122 atoms): 220 to 256 s each on 8 vCPUs (Intel Xeon).", "rev-vdW-DF2 single point, 2 runs (122 atoms): 165 to 166 s each on 8 vCPUs (Intel Xeon).", "vdW-DF2 relaxation, 2 runs (122 atoms): 192 to 285 s each on 8 vCPUs (Intel Xeon).", "vdW-DF2 single point, 2 runs (122 atoms): 188 to 189 s each on 8 vCPUs (Intel Xeon)."]}